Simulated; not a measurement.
{"formula": "Sr3MgCoO6", "space_group": "C2/c", "property": "lattice thermal conductivity", "of": {"temperature_K": 300}, "method": {"name": "the phonons' Boltzmann equation with three-phonon, four-phonon and isotope scattering but none by spins, and wave-like tunnelling between branches, on forces from r²SCAN+U", "program": "The DFT code, phono3py 4.13 and FourPhonon 1.3, with our own scripts for the force constants", "known_error": "Our test against measurement left out runs that failed such a check."}, "notes": ["The crystal is taken as perfectly ordered, and any mixing of its elements on one kind of site, as in a solid solution, would usually lower the conductivity, and greatly if their masses differ widely.", "The forces are those of the ferromagnetic state that was calculated, at 0 K. Heat that the spins carry is left out, and so is their scattering of phonons. That scattering would lower the lattice's part, above all where the spins are disordered. In our test at 300 K, MnF₂, MnO and MnTe, and NiO and Fe₂O₃ with a U, came out at 0.7 to 1.4 times their measured conductivities, but Cr₂O₃ at 3.4 times.", "An element's sites are numbered in the order in which the structure lists them.", "Wavevectors q are in the reciprocal axes of the conventional cell.", "The remaining notes are on the crystal's structure and ground state.", "The crystal's structure is within 0.1 Å of space group R-3c.", "In our tests on oxides, the gap in r²SCAN with a U missed measured ones by 0.5 eV on average, and was about as often too wide as too narrow.", "r²SCAN+U can choose the wrong magnetic order, or give one to a crystal that really has none.", "With a U, an order of the d orbitals can distort a crystal far more than it really does."], "caution": "Some of these results are doubtful; see the notes after them.", "values": {"conductivity_W_per_m_K": null}, "structure": {"cell": {"a": 9.005, "b": 9.539, "c": 6.595, "beta": 94.61}, "sites": [["Sr", "4e", 0, 0.1153, 0.25], ["Sr", "8f", 0.1832, 0.4325, 0.3844], ["Mg", "4e", 0, 0.7488, 0.25], ["Co", "4c", 0.25, 0.25, 0], ["O", "8f", 0.0681, 0.3442, 0.038], ["O", "8f", 0.13, 0.0935, 0.9116], ["O", "8f", 0.223, 0.3138, 0.722]], "relaxed_in": "r²SCAN+U (U = 2.3 eV on Co)", "starting_structure": "a guess, made by putting other elements into another crystal's structure, and relaxing or resizing it with learned potentials"}, "ground_state": {"method": "r²SCAN+U", "program": "dft", "energy_above_hull_meV_per_atom": 0, "magnetic_order": "ferromagnetic", "kind_of_order_is_decided_in_this_method": false}, "notes_on_the_results": {"notes": ["Those differ slightly, which adds to the error of any difference between the runs, and can by itself fail a check.", "The conductivity isn't settled, since the fitted force constants miss the cubic forces by 26.9%, where the limit is 25%. That is a failure of the fit, which in a magnet or a metal can come of the electrons changing their state as the atoms move.", "The solution itself came to 6.34 W/(m K), as a mean over directions. That and the figures below may be far off, and count as no values. The force constants were fitted to the forces in 70 randomly displaced supercells, with Born charges found by perturbation theory with PBEsol+U, on the crystal as relaxed in that, with a U of 3.32 eV on Co.", "By direction, the solution came to 6.86 W/(m K) along a, 5.55 along b and 6.46 along c, and its principal values are 5.55, 5.81 and 7.66. The lowest lies along b.", "The heat capacity is 2.62 MJ/(m³ K). In displacements as large as classical thermal motion's, the cubic forces are 14% of the harmonic ones. The strongest bonds set that figure, which says little of a loosely held atom. Over all the modes, most of which carry little heat, the phonons' widths are on average 2.0% of their frequencies. Four-phonon collisions make 3% of the scattering of those that carry the heat.", "Half of the heat is carried by phonons below 74 cm⁻¹, and nine tenths below 219, in a spectrum that reaches 617. Half is carried by free paths of over 32 nm, in modes that hold 0.80% of the heat capacity. Half is carried by phonons that are faster than 3.5 km/s, and half by those that live longer than 8.2 ps. These medians follow whichever modes still carry the heat, so more scattering can raise them.", "By frequency, in steps of 50 cm⁻¹ from zero, the shares of the heat are 32, 39, 12, 7, 3 and 3%, with 5% above 300. By branch, counted from the lowest at each wavevector, the first 6 carry 20, 29, 25, 2, 1 and 1%, and the other 60 together 22%.", "These are the 8 modes with the largest shares of the heat on this mesh of 250 wavevectors, each with its number of equivalent wavevectors, its frequency, speed and lifetime, and their joint share: branch 3 at q = (0, 1/5, 0), ×2, 45 cm⁻¹, 6.4 km/s, 35 ps, 4.2%; branch 3 at q = (1/5, 0, 0), ×2, 47 cm⁻¹, 6.5 km/s, 23 ps, 3.1%; branch 2 at q = (1/5, 1/5, 0), ×4, 43 cm⁻¹, 4.2 km/s, 28 ps, 2.8%; branch 2 at q = (1/5, 0, 0), ×2, 29 cm⁻¹, 4.7 km/s, 39 ps, 2.8%; branch 2 at q = (0, 0, 1/5), ×2, 42 cm⁻¹, 4.4 km/s, 27 ps, 2.5%; branch 2 at q = (0, 1/5, 1/5), ×4, 48 cm⁻¹, 4.3 km/s, 18 ps, 2.3%; branch 3 at q = (0, 1/5, 1/5), ×4, 74 cm⁻¹, 5.8 km/s, 9.2 ps, 2.2%; branch 3 at q = (1/5, 1/5, −1/5), ×4, 90 cm⁻¹, 6.0 km/s, 9.1 ps, 2.0%. The modes nearest Γ also stand for the longer waves that the mesh misses, so their shares, and those of the lowest frequencies, depend on the mesh.", "It would be 3% higher without four-phonon scattering, the same with one isotope of each element, and the same by relaxation times. Tunnelling between modes gives 8% of it, or 0.51 W/(m K), which is left out of the shares of the heat above. Our own correction for the longest sound waves, which phono3py's mesh samples poorly, gives 15% of the conductivity. In grains of 100 nm, whose walls scatter every phonon, it is 4.51 W/(m K), or 71% as much. That includes 0.51 W/(m K) of tunnelling, which was calculated again with the walls' scattering added to the modes' widths. Of the heat in those grains, tunnelling aside, half is carried below 89 cm⁻¹ and nine tenths below 253, and the lowest three branches carry 64%. With tunnelling, the conductivity within such a grain is 5.04 W/(m K) along a, 3.72 along b and 4.62 along c. Tunnelling isn't calculated again for the mean values without four-phonon scattering and with one isotope of each element, but is held at 0.51 W/(m K).", "By the fitted force constants, the lowest optical mode at Γ is 123 cm⁻¹, with 99% of its kinetic energy on Sr (64% on Sr2 and 35% on Sr1); and the lowest mode of the waves that double the cell, at q = (0, 0, 1/2), is 82 cm⁻¹, moving the atoms mostly along b, with 70% of its kinetic energy on Sr (45% on Sr2 and 25% on Sr1) and 16% on O. A mode can be low because its atoms are heavy, so these shares needn't show which atom is held most loosely.", "A separate calculation of its harmonic spectrum, by frozen waves, found no imaginary mode at its own wavevectors.", "The remaining notes are on the crystal's structure and ground state.", "The crystal's relaxation began in space group R-3c with 22 atoms in the primitive cell, and didn't keep that symmetry.", "The magnetic order is undecided, since the lowest states are too close to rank with confidence.", "The gap depends on the order: in r²SCAN+U and on the same k-points, another state, with opposed spins and no net moment, has a gap that is 0.15 eV wider."]}, "run_times": {"this_property": ["Drawing of randomly displaced supercells: 3 s on 4 vCPUs (Intel Xeon).", "r²SCAN+U single point, 69 runs (spin-polarised): from 47 s (66 atoms, 2×2×2 k-mesh) to 12 min (110 atoms, 12 k-points) on 16 vCPUs, summing to 4.8 h.", "r²SCAN+U single point, with its SCF unconverged, 4 runs (spin-polarised): from 6.6 min (110 atoms, 4 k-points) to 25 min (110 atoms, 2×2×2 k-mesh) on 16 vCPUs (AMD EPYC), summing to 62 min.", "r²SCAN+U single point, 4 runs (spin-polarised): from 25 min (88 atoms, 2×2×2 k-mesh) to 70 min (110 atoms, 2×2×2 k-mesh) on 32 vCPUs, summing to 3.0 h.", "r²SCAN+U single point (88 atoms, 4 k-points, spin-polarised): 24 min on 16 vCPUs (AMD EPYC).", "PBEsol+U single point, 4 runs (22 atoms, spin-polarised): from 11 s (24 k-points, light settings) to 20 s (36 k-points) on 4 vCPUs (AMD EPYC), summing to 63 s.", "PBEsol+U search for the lowest filling of the orbitals, 2 runs (22 atoms, 12 k-points, spin-polarised, light settings): 15 s to 3.4 min each on 4 vCPUs (AMD EPYC).", "PBEsol+U relaxation, 2 runs (22 atoms, spin-polarised): 17 s (36 k-points, 6 steps) and 26 s (144 k-points, 2 steps) on 16 vCPUs (AMD EPYC).", "PBEsol+U single point with band energies, 2 runs (22 atoms, 144 k-points, spin-polarised): 24 s (bands at 57 k-points) and 35 s (bands at 91 k-points) on 16 vCPUs (AMD EPYC).", "PBEsol+U DFPT permittivity and Born charges with their ground state (22 atoms, 96 k-points, further k-points of its own for the field's response, spin-polarised): 4.6 min on 16 vCPUs (AMD EPYC).", "phono3py and FourPhonon, phonon Boltzmann transport with three-phonon scattering and randomly sampled four-phonon processes, after a fit of force constants to given forces (22 atoms, 250 three-phonon q-points): 4.7 min on 16 vCPUs (AMD EPYC).", "Together these used 198 vCPU-hours."]}}